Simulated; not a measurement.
{"title": "Selective deposition: MoOF₄ [tetrafluorooxomolybdenum] on a layer of the inhibitor Hacac [acetylacetone (enol)] on bare W(110)", "layer": {"each_molecule_binds_by": "Hacac → C₅H₇O₂* + ½ H₂", "molecules_in_the_full_cell": 4, "molecules_per_nm2": 2.7, "note": "The layer is taken as given here, whether or not it would form and last at a process's temperature."}, "notation": "A star marks what is bound to the surface, and an inhibitor's group is written as its formula in square brackets.", "series": [{"series": "Selective deposition: MoOF₄ [tetrafluorooxomolybdenum] on a layer of Hacac [acetylacetone (enol)] on each surface", "what_changes": "the surface"}, {"series": "Selective deposition: each precursor on a layer of Hacac [acetylacetone (enol)] on bare W(110)", "what_changes": "the precursor"}, {"series": "Selective deposition: MoOF₄ [tetrafluorooxomolybdenum] on a layer of each inhibitor on bare W(110)", "what_changes": "the inhibitor"}], "method": {"slab": "The slab was cut from the bulk crystal, with 4 atomic layers. The lowest 2 are held at the bulk's places. Its pattern was then repeated in a wider cell. Learned potentials proposed the layer's packing. For this record DFT relaxed all but the 42 held atoms of the slab's 140 (W₈₄C₂₀H₂₈O₈), in a periodic cell of 12.94 by 12.94 Å at 118° (1.48 nm²) that is 27.5 Å high. Those atoms and that height are the full layer's.", "dft": "Plane-wave PAW DFT, with a cutoff of 570 eV (around which the plane waves fade out), a 2×2 mesh of k-points shifted from Γ by 0.5 and 0.5 of a step, Gaussian smearing of 0.2 eV and a dipole correction. Each gas is one molecule in a box, at the same cutoff. Structures were converged on r²SCAN+rVV10's own forces, to 0.05 eV/Å, or at worst 0.1, unless a doubt says otherwise, by our optimiser, in which a learned potential only chooses the next point. Each energy is then a single point with a search for lower electronic states, magnetic ones included. The values in optB88-vdW and rev-vdW-DF2 are such single points on r²SCAN+rVV10's structures, and not those methods' own minima or saddles.", "search": "The structures were proposed by the potential PET-MAD (PET-MAD-S 1.6, learned from r²SCAN without spin), with D3(BJ) added. For binding, the whole precursor was dropped on the layer from up to 32 starts, and the lowest were briefly annealed with the layer. A reaction's own start counts as bound too, unless the potential's way in to it has a hump that would hinder it. A lower start behind such a hump is noted, or listed as a reaction if it binds by over 1.8 eV. Each search's energies count from the lowest, in DFT, of a few forms of the layer alone, among them any lower one that it had itself made. These reactions were searched, unless a note says otherwise: the sort that is fastest on the clean face and up to two others, at the roomiest places that the layer leaves, and the likeliest of a few sorts of attack on the inhibitor. For each, the precursor was lowered into the layer from up to 32 starts, held with its bonds half made, and annealed. The lowest structures were climbed to saddles, or scanned along those bonds. Where the top was low, the precursor was also drawn back out by stages, to look for a higher point on its way in. DFT then converged the best path's top and its products, but didn't follow the path between them. A saddle has a negative curvature in DFT along the reacting bonds, and may have soft unstable motions besides. Where none was reached, the top is a structure that springs held, without the springs' energy, which can lie above or below the true saddle. Where the way in has a top too, the values are for the one whose free energy at 500 K is estimated to be higher, and each rate takes whichever is higher by its own method and temperature. A second learned potential also annealed some of the best structures, and its structure is used where DFT found that clearly lower. A lower pose or path, or another reaction altogether, may exist.", "warnings": "The optimiser's points go through the program's interface for dynamics, which can warn of a trajectory's energy whenever the search jumps to an unrelated structure. A real change of electronic state at a given structure shows against its single point, and is then listed as a doubt.", "states": "All of these are r²SCAN+rVV10's, unless a key names another method. An atom's number is its place in the cell, and a bonded neighbour is any atom within about 1.3 times the sum of the covalent radii, which at a saddle can be a mere contact. Energies count from the surface before the step, with any arriving gas far away. Atoms' moments are Hirshfeld's. The dipole is the whole cell's, and is positive where its positive end is on top. The room above a site is the mean distance to the inhibitors' nearest heavy atom from points 1.5, 3 and 4.5 Å above it, each counted up to 6 Å. Positions are those of the precursor and the atoms that hold it, with the vacuum along +z.", "rates": "Rates are by transition-state theory, from each named method's energies on r²SCAN+rVV10's structures, with a value for each temperature. The spread is the range of the methods' logarithms. rev-vdW-DF2 and optB88-vdW are close kin, so their agreement shows little. Gases are ideal, with their translation, rigid rotation, symmetry number and spin. Vibrations from the clean face are r²SCAN+rVV10's harmonic ones for the same sort of state without the inhibitor, so they leave out any entropy that crowding takes. Estimated vibrations come from a rule of ours, which turns a gas's rigid motions into soft vibrations and is fitted to calculated ones, so their prefactors are only typical ones. On 919 calculated states, most of them outside that fit, it misses the free energy's thermal part by 12% on average (about 13-fold in a rate at 280 °C), and by far more with bulky ligands, so it's shifted to match a like calculated state where there is one. Every site is taken to cover 0.2 nm², to match the calculated one, to ignore its neighbours and to trap each molecule that strikes it while it's empty. Desorption follows from that by detailed balance. “At once” marks a constant over kT/h, about 10¹³ s⁻¹, where this theory fails and no spread is given. A reaction's rate is how fast an unreacted site is converted for good, if that were its only reaction. A product can fall back until its by-product leaves, or until a further step uses it up, which is assumed to take a second. Only the time that a site spends unreacted is counted, so a rate can exceed that step's. The rate includes the wait for a molecule, so it can't exceed the collisions, and methods that all reach that limit may still differ on the barrier. Tunnelling, other conformers and a weakly bound molecule's free gliding are left out, so the spread isn't the whole error. These are single steps on an ideal face, and not rates of growth."}, "known_errors": ["This method's transition states missed our check against measurements: r²SCAN+rVV10 put 18 of 19, mostly of small molecules on silicon and metals, lower against the gas than experiments do, and was off by 0.38 eV on average (76% of their mean size, or 3.7 decades in a rate at 250 °C), and rev-vdW-DF2 by 0.30 eV (59%). A second check judged r²SCAN+rVV10's mean errors by pass marks that we fixed beforehand. Its measurements are mostly of small molecules, and its desorptions mostly of weakly bound ones, near 200 K. The 55 free-energy barriers to desorption from metals were 22% off, mostly too high, which passes, but is no better than guessing one value for all (rev-vdW-DF2 was 30% off, mostly too low, and misses). Without Au and Ag r²SCAN+rVV10's error is 32%, which would miss. The 31 on bare oxides and graphite were 18% off, which passes (rev-vdW-DF2 was 29% off, and misses). The 20 prefactors of desorption were 1.5 decades off, mostly too high, which only just passes, but is no better than guessing one value for all. The 16 free-energy barriers to a first reaction on metals were 26% off, mostly too low, which misses (rev-vdW-DF2 was 26% off, mostly too low, and misses). The 14 free-energy barriers to a layer's decomposition on metals were 51% off, mostly too high, which misses, and is no better than guessing one value for all (rev-vdW-DF2 was 50% off, and misses). The worst was four times too high, in a perfect layer that left its fragments no free site, and 3 more layers gave no value. The 10 chances that a precursor reacts at a collision were 4.2 decades off, too high in 8, which misses, and is no better than guessing one value for all (rev-vdW-DF2 was 4.0 decades off, too high in 8, and misses). About half of those references are our estimates from the dose that saturates a face, whereas the calculation is for its best site. The 12 chances that H₂ or CH₄ reacts at a collision with a metal were 1.6 decades off, too high in 12, which passes (rev-vdW-DF2 was 1.0 decades off, too high in 10, and passes). The 43 full layers' densities were 27% off, which misses. On metals the outcome was right for 42 of 43 molecules that react on heating, and 18 of 27 that leave whole, which misses. Another 5 of its slowest cases hadn't ended. No rate was checked for a precursor of Mo, Ru or Hf, on a native oxide, or for any precursor on a layer.", "The layer is one packing in a small periodic cell, on an ideal slab, and a missing molecule repeats in every cell. A real layer has a range of gaps, and boundaries and dirt, and can spread aside to make room. A co-reactant can also change it, as by hydrolysing a silane's remaining ligands. So these numbers don't say whether a real film grows. No barrier in a layer has been checked against a measurement.", "Forty cases on layers were searched again, from another seed and with twice the effort. In r²SCAN+rVV10, 76 bound states moved by 0.06 eV on average (5% of the binding), and three were lower by 0.2 to 0.9 eV. 126 reactions' tops moved by 0.15 eV (13% of their mean distance from the gas's level): 12 were lower by 0.2 to 1.3 eV, and 14 higher by 0.2 to 1.0. So the fastest rate at 250 °C moved over a hundredfold on 17 of 75 faces. Both searches share their potentials and their rules for sites, and can miss the same path.", "Outside the rates, energies are electronic ones, extrapolated to no smearing, with no zero-point, thermal or entropy terms and no spin–orbit coupling. They hold for this slab and coverage, and the slab's size wasn't varied for this case.", "These are calculated steps on ideal slabs, and no forecast of whether or where a film grows, even where the methods agree. A rule that we built on such steps called 22 of 50 published cases of selective deposition rightly (44%), where always saying “no selectivity” gets 25."], "on_the_full_layer": {"the_layer_alone": {"room_above_the_roomiest_site_Å": 2.2, "work_function_eV": 3.41, "dipole_e_Å": 1.35}, "binding": {"doubts": ["Some of these results are doubtful; see the notes after them."], "value": {"quantity": "adsorption energy of the whole precursor, which is negative where it binds", "eV": {"r²SCAN+rVV10": -1.15, "optB88-vdW": -1.14, "rev-vdW-DF2": -0.92}, "agreement": "The slab's 3 methods with dispersion agree on the sign, and span 0.23 eV, or 20% of r²SCAN+rVV10's value."}, "held_by": "the charge that it has traded with the surface, with no bond or hydrogen bond, going by distances", "shortest_distances_Å": {"its Mo to an inhibitor's H": 2.81}, "height_of_its_Mo_above_the_undisturbed_layer's_highest_heavy_atom_Å": 2.3, "bader_charge_of_the_bound_molecule_e": -0.65, "notes_on_the_results": {"doubts": ["The bound precursor is partly or wholly an ion, with no bond to the face or the layer. Such ions repel, so this binding holds only for about one to a cell, and doesn't show that they would fill the sites. No hybrid checked that transfer of charge, which semilocal functionals tend to overstate."]}}, "reactions": [{"sort": "scission of its Mo–O bond", "equation": "MoOF₄ → MoF₄* + O*"}, {"sort": "scission of its Mo–F bond", "equation": "MoOF₄ → MoOF₃* + F*"}, {"sort": "an attack at the O that anchors the inhibitor, with a ligand going to the face's W", "equation": "[C₅H₇O₂]* + MoOF₄ → F* + [C₅H₇O₂]MoOF₃*", "outcome": "DFT converged a saddle. On the way in between the inhibitors, the potential found no hump that lay above both its own top of the reaction and a level 1.1 eV under the gas.", "doubts": ["Some of these results are doubtful; see the notes after them."], "values": [{"quantity": "energy of the saddle, from the layer and the gas apart", "eV": {"r²SCAN+rVV10": -0.54, "optB88-vdW": -0.15, "rev-vdW-DF2": 0.09}, "agreement": "The slab's 3 methods with dispersion disagree on the sign, and span 0.63 eV, or 117% of r²SCAN+rVV10's value."}, {"quantity": "barrier, from the bound precursor to the saddle", "eV": {"r²SCAN+rVV10": 0.61, "optB88-vdW": 0.99, "rev-vdW-DF2": 1.01}, "agreement": "The slab's 3 methods with dispersion span 0.40 eV, or 66% of r²SCAN+rVV10's value."}, {"quantity": "reaction energy with all the products on the surface, from the layer and the gas apart", "eV": {"r²SCAN+rVV10": -0.57, "optB88-vdW": -0.16, "rev-vdW-DF2": 0.06}, "agreement": "The slab's 3 methods with dispersion disagree on the sign, and span 0.63 eV, or 111% of r²SCAN+rVV10's value."}], "states": [{"state": "the reaction's top", "energy_eV": -0.54, "lengths_Å": {"Mo141–O91": 2.26, "Mo141–F143": 2.63, "F143–W66": 2.15}, "height_of_its_Mo_above_the_undisturbed_layer's_highest_heavy_atom_Å": 0.5, "bonded_neighbours_Å": {"W66": "F143 2.15, 10 W at 2.66 to 3.12", "O91": "C89 1.46, W78 2.24, W83 2.29, Mo141 2.26", "Mo141": "O142 1.66, O91 2.26, F145 1.88, F144 1.91, F146 1.91", "F143": "W66 2.15, W78 2.23"}, "bader_charges_e": {"W66": 0.3, "O91": -1.15, "Mo141": 2.6, "F143": -0.76}, "moments_muB": {"cell": 0.99, "W66": 0.0, "O91": 0.0, "Mo141": 0.85, "F143": 0.01}, "work_function_eV": 4.35, "dipole_e_Å": 0.58}, {"state": "the products on the surface", "energy_eV": -0.57, "lengths_Å": {"Mo141–O91": 2.18, "Mo141–F143": 3.21, "F143–W66": 2.1}, "height_of_its_Mo_above_the_undisturbed_layer's_highest_heavy_atom_Å": 0.5, "bonded_neighbours_Å": {"W66": "F143 2.10, 10 W at 2.64 to 3.12", "O91": "C89 1.47, Mo141 2.18, W78 2.29, W83 2.36", "Mo141": "O142 1.66, O91 2.18, F145 1.88, F144 1.91, F146 1.91", "F143": "W66 2.10, W78 2.34, W82 2.36"}, "bader_charges_e": {"W66": 0.29, "O91": -1.14, "Mo141": 2.6, "F143": -0.75}, "moments_muB": {"cell": 0.99, "W66": 0.0, "O91": 0.01, "Mo141": 0.84, "F143": 0.0}, "work_function_eV": 4.39, "dipole_e_Å": 0.54}], "notes_on_the_results": {"doubts": ["Its saddle wasn't followed down to the reactants and the products."]}}, {"sort": "the reaction of a pose as DFT relaxed it", "equation": "MoOF₄ → its products* (Mo–O parted)", "outcome": "A pose that the learned potential had reached from the gas, with springs keeping the precursor whole, reacted as DFT relaxed it. No barrier before that pose was searched for.", "values": [{"quantity": "reaction energy with all the products on the surface, from the layer and the gas apart", "eV": {"r²SCAN+rVV10": -0.75, "optB88-vdW": -0.17, "rev-vdW-DF2": -0.04}, "agreement": "The slab's 3 methods with dispersion agree on the sign, and span 0.71 eV, or 95% of r²SCAN+rVV10's value."}], "states": [{"state": "the products on the surface", "energy_eV": -0.75, "height_of_its_Mo_above_the_undisturbed_layer's_highest_heavy_atom_Å": -1.3, "bonded_neighbours_Å": {"Mo141": "F146 1.91, F144 1.94, F143 2.00, F145 2.07, O142 2.34, W66 2.54, W78 2.56, W82 3.05"}, "bader_charges_e": {"Mo141": 1.65}, "moments_muB": {"cell": 0.41, "Mo141": 0.39}, "work_function_eV": 3.43, "dipole_e_Å": 1.33}]}], "rates": {"celsius": [250, 400, 550], "gas_pressure_Pa": 10, "log10_collisions_with_a_site_per_second": [4.2, 4.2, 4.1], "the_whole_molecule": {"vibrations": "estimated", "entropy_of_adsorption_J_per_mol_K_at_400_C_and_1_bar": -153, "desorption": {"log10_prefactor_per_second_at_400_C": 15.9, "arrhenius_activation_energy_eV_at_400_C": {"r²SCAN+rVV10": 1.0, "rev-vdW-DF2": 0.77, "optB88-vdW": 0.99}, "log10_rate_constant_per_second": {"r²SCAN+rVV10": [6.2, 8.4, 9.8], "rev-vdW-DF2": [8.4, 10.1, 11.2], "optB88-vdW": [6.3, 8.5, 9.8], "spread": [2.2, 1.7, 1.4]}}, "log10_share_of_sites_taken_if_it_did_not_react": {"r²SCAN+rVV10": [-2.0, -4.2, -5.6], "rev-vdW-DF2": [-4.2, -6.0, -7.0], "optB88-vdW": [-2.1, -4.3, -5.7], "spread": [2.2, 1.8, 1.4]}}, "reactions": [{"equation": "MoOF₄ → MoF₄* + O*"}, {"equation": "MoOF₄ → MoOF₃* + F*"}, {"equation": "[C₅H₇O₂]* + MoOF₄ → F* + [C₅H₇O₂]MoOF₃*, where the inhibitor's group is in square brackets", "note": "By r²SCAN+rVV10 at 250 °C its product mostly falls back, so its rate rests on the assumed further step, and would be higher if that is quicker.", "vibrations": "estimated", "over_its_transition_state_from_the_bound_molecule": {"log10_prefactor_per_second_at_400_C": 10.7, "log10_rate_constant_per_second": {"r²SCAN+rVV10": [5.1, 6.3, 7.1], "rev-vdW-DF2": [1.2, 3.3, 4.7], "optB88-vdW": [1.4, 3.5, 4.8], "spread": [3.9, 3.0, 2.4]}}, "log10_rate_per_site_per_second_if_it_were_the_only_reaction": {"r²SCAN+rVV10": [-9.1, -10.1, -10.8], "rev-vdW-DF2": [-15.1, -14.8, -14.6], "optB88-vdW": [-13.0, -13.2, -13.2], "spread": [6.0, 4.7, 3.8]}}, {"equation": "MoOF₄ → its products* (Mo–O parted)", "note": "No barrier was found on the path to its product. By r²SCAN+rVV10 at 250 °C its product mostly falls back, so its rate rests on the assumed further step, and would be higher if that is quicker.", "vibrations": "estimated", "log10_rate_per_site_per_second_if_it_were_the_only_reaction": {"r²SCAN+rVV10": [-7.3, -8.7, -9.6], "rev-vdW-DF2": [-14.1, -14.1, -14.0], "optB88-vdW": [-12.9, -13.1, -13.2], "spread": [6.8, 5.4, 4.4]}}]}}, "on_the_layer_with_one_molecule_missing": {"the_layer_alone": {"room_above_the_roomiest_site_Å": 3.9, "work_function_eV": 3.65, "dipole_e_Å": 1.14}, "binding": {"value": {"quantity": "adsorption energy of the whole precursor, which is negative where it binds", "eV": {"r²SCAN+rVV10": -4.58, "optB88-vdW": -4.08, "rev-vdW-DF2": -3.96}, "agreement": "The slab's 3 methods with dispersion agree on the sign, and span 0.62 eV, or 14% of r²SCAN+rVV10's value."}, "held_by": "bonding of its Mo to the face's W, bonding of its O to the face's W and bonding of its F to the face's W", "shortest_distances_Å": {"its O to the face's W": 1.98, "its Mo to the face's W": 2.66}, "height_of_its_Mo_above_the_undisturbed_layer's_highest_heavy_atom_Å": -1.2, "bader_charge_of_the_bound_molecule_e": -1.93, "notes": ["optB88-vdW's values are less sure, since the program warned of the bound precursor and the layer alone (density in vacuum).", "rev-vdW-DF2's values are less sure, since the program warned of the bound precursor and the layer alone (density in vacuum)."]}, "reactions": [{"sort": "scission of its Mo–O bond", "equation": "MoOF₄ → MoF₄* + O*", "outcome": "DFT converged a saddle, which in the learned potential leads from the whole precursor to the products. On the way in between the inhibitors, the potential found no hump that lay above both its own top of the reaction and a level 1.1 eV under the gas.", "values": [{"quantity": "energy of the saddle, from the layer and the gas apart", "eV": {"r²SCAN+rVV10": -4.29, "optB88-vdW": -3.78, "rev-vdW-DF2": -3.66}, "agreement": "The slab's 3 methods with dispersion agree on the sign, and span 0.63 eV, or 15% of r²SCAN+rVV10's value."}, {"quantity": "barrier, from the bound precursor to the saddle", "eV": {"r²SCAN+rVV10": 0.29, "optB88-vdW": 0.3, "rev-vdW-DF2": 0.3}, "agreement": "The slab's 3 methods with dispersion span 0.01 eV, or 3% of r²SCAN+rVV10's value."}, {"quantity": "that top less the same reaction's on the clean face, each from its own reactants apart, in its own cell and at its own best site, which needn't be the same one", "eV": {"r²SCAN+rVV10": -0.02, "optB88-vdW": -0.15, "rev-vdW-DF2": -0.07}, "agreement": "The slab's 3 methods with dispersion agree on the sign, and span 0.13 eV."}, {"quantity": "reaction energy with all the products on the surface, from the layer and the gas apart", "eV": {"r²SCAN+rVV10": -5.24, "optB88-vdW": -4.62, "rev-vdW-DF2": -4.49}, "agreement": "The slab's 3 methods with dispersion agree on the sign, and span 0.75 eV, or 14% of r²SCAN+rVV10's value."}], "notes": ["optB88-vdW's values are less sure, since the program warned of the reaction's top, the products on the surface and the layer alone (density in vacuum).", "rev-vdW-DF2's values are less sure, since the program warned of the reaction's top, the products on the surface and the layer alone (density in vacuum)."], "states": [{"state": "the reaction's top", "energy_eV": -4.29, "lengths_Å": {"Mo127–O128": 2.28, "Mo127–W65": 2.43, "O128–W82": 2.02}, "height_of_its_Mo_above_the_undisturbed_layer's_highest_heavy_atom_Å": -1.2, "bonded_neighbours_Å": {"W65": "O128 2.03, Mo127 2.43, 10 W at 2.65 to 3.26", "W82": "O128 2.02, O101 2.12, 10 W at 2.64 to 3.24", "Mo127": "F132 1.89, F129 2.01, F130 2.01, F131 2.11, O128 2.28, W65 2.43, W69 3.00, W70 3.01, W64 3.18", "O128": "W82 2.02, W65 2.03, Mo127 2.28"}, "bader_charges_e": {"W65": 0.36, "W82": 0.71, "Mo127": 1.62, "O128": -1.11}, "work_function_eV": 3.9, "dipole_e_Å": 0.94}, {"state": "the products on the surface", "energy_eV": -5.24, "lengths_Å": {"Mo127–O128": 3.23, "Mo127–W65": 2.51, "O128–W82": 2.03}, "height_of_its_Mo_above_the_undisturbed_layer's_highest_heavy_atom_Å": -1.1, "bonded_neighbours_Å": {"W65": "O128 2.15, Mo127 2.51, 10 W at 2.72 to 3.27", "W82": "O128 2.03, O101 2.12, 10 W at 2.62 to 3.24", "Mo127": "F132 1.89, F130 2.01, F131 2.07, F129 2.07, W65 2.51, W69 2.85, W70 2.96, W64 3.08", "O128": "W66 1.99, W82 2.03, W65 2.15"}, "bader_charges_e": {"W65": 0.32, "W82": 0.67, "Mo127": 1.43, "O128": -1.14}, "moments_muB": {"cell": 0.79, "W65": -0.07, "W82": 0.01, "Mo127": 0.8, "O128": 0.0}, "work_function_eV": 3.93, "dipole_e_Å": 0.92}], "positions_Å": {"the reaction's top": "W64 2.33 3.75 12.69; W65 2.09 6.64 12.59; W69 4.86 4.91 12.72; W70 4.61 7.63 12.77; W82 -0.35 5.42 12.76; Mo127 3.00 6.06 14.76; O128 0.82 6.31 14.13; F129 2.32 4.17 14.83; F130 4.69 4.97 14.83; F131 4.51 7.52 14.86; F132 2.31 7.33 15.99"}}], "not_searched": ["No further reaction was searched, since in the learned potential the precursor reacts freely with the face itself."], "note_on_the_rates": "The bound precursor hardly leaves at these temperatures, so its metal is taken up however slowly it then reacts.", "rates": {"celsius": [250, 400, 550], "gas_pressure_Pa": 10, "log10_collisions_with_a_site_per_second": [4.2, 4.2, 4.1], "the_whole_molecule": {"vibrations": "estimated", "entropy_of_adsorption_J_per_mol_K_at_400_C_and_1_bar": -202, "desorption": {"log10_prefactor_per_second_at_400_C": 18.5, "arrhenius_activation_energy_eV_at_400_C": {"r²SCAN+rVV10": 4.52, "rev-vdW-DF2": 3.9, "optB88-vdW": 4.02}, "log10_rate_constant_per_second": {"r²SCAN+rVV10": [-25.1, -15.3, -9.2], "rev-vdW-DF2": [-19.1, -10.7, -5.4], "optB88-vdW": [-20.3, -11.6, -6.1], "spread": [6.0, 4.6, 3.8]}}, "log10_share_of_sites_taken_if_it_did_not_react": {"r²SCAN+rVV10": [0.0, 0.0, 0.0], "rev-vdW-DF2": [0.0, 0.0, 0.0], "optB88-vdW": [0.0, 0.0, 0.0], "spread": [0.0, 0.0, 0.0]}}, "reactions": [{"equation": "MoOF₄ → MoF₄* + O*", "vibrations": "from the clean face and estimated", "over_its_transition_state_from_the_bound_molecule": {"log10_prefactor_per_second_at_400_C": 13.2, "arrhenius_activation_energy_eV_at_400_C": {"r²SCAN+rVV10": 0.35, "rev-vdW-DF2": 0.36, "optB88-vdW": 0.35}, "log10_rate_constant_per_second": {"r²SCAN+rVV10": [9.9, 10.7, 11.1], "rev-vdW-DF2": [9.8, 10.6, 11.1], "optB88-vdW": [9.9, 10.6, 11.1], "spread": [0.1, 0.1, 0.0]}}, "log10_reverse_rate_constant_per_second": {"r²SCAN+rVV10": [3.3, 5.3, 6.6], "rev-vdW-DF2": [4.4, 6.2, 7.3], "optB88-vdW": [4.4, 6.2, 7.3], "spread": [1.1, 0.9, 0.7]}, "log10_chance_that_a_colliding_molecule_reacts_before_it_leaves": {"r²SCAN+rVV10": [0.0, 0.0, 0.0], "rev-vdW-DF2": [0.0, 0.0, 0.0], "optB88-vdW": [0.0, 0.0, 0.0], "spread": [0.0, 0.0, 0.0]}, "log10_rate_per_site_per_second": {"r²SCAN+rVV10": [4.2, 4.1, 4.0], "rev-vdW-DF2": [4.2, 4.0, 3.6], "optB88-vdW": [4.2, 4.0, 3.6], "spread": [0.0, 0.1, 0.4]}}]}}, "run_times": ["annealing of the layer with the learned potential PET-MAD and D3(BJ), 2 runs (126 to 140 atoms): 385 to 416 s each on 16 vCPUs (AMD EPYC).", "search for the precursor's poses on the layer with the learned potential PET-MAD and D3(BJ), 2 runs (132 to 146 atoms): 539 to 562 s each on 16 vCPUs (Intel Xeon).", "search for the precursor's reaction in the layer with the learned potential PET-MAD and D3(BJ), 4 runs (132 to 146 atoms): 2,124 to 3,930 s each on 16 vCPUs (AMD EPYC).", "r²SCAN+rVV10 relaxation of a molecule in the DFT code, with the learned potential PET-MAD choosing the steps (6 atoms): 30 s on 8 vCPUs (AMD EPYC).", "r²SCAN+rVV10 single point of a molecule in the DFT code, with a search for lower electronic states (6 atoms): 47 s on 8 vCPUs (AMD EPYC).", "r²SCAN+rVV10 relaxation, with the learned potential PET-MAD choosing the steps, 17 runs (126 to 146 atoms): 63 to 3,368 s each on 16 vCPUs (AMD EPYC, Intel Xeon).", "anneals by molecular dynamics, and relaxations with a learned potential, and not DFT, 8 runs (132 to 146 atoms): 141 to 200 s each on one shared H100.", "r²SCAN+rVV10 single point, with a search for lower electronic states, 14 runs (126 to 146 atoms): 773 to 4,938 s each on 16 vCPUs (AMD EPYC, Intel Xeon).", "r²SCAN+rVV10 relaxation, with the learned potential PET-MAD choosing the steps, 4 runs (146 atoms): 496 to 1,492 s each on 32 vCPUs (AMD EPYC, Intel Xeon).", "r²SCAN+rVV10 single point, with a search for lower electronic states, 6 runs (146 atoms): 435 to 1,186 s each on 32 vCPUs (AMD EPYC, Intel Xeon).", "r²SCAN+rVV10 search for a saddle in the DFT code, with the learned potential PET-MAD choosing the steps, 6 runs (132 to 146 atoms): 1,267 to 8,823 s each on 16 vCPUs (AMD EPYC, Intel Xeon).", "r²SCAN+rVV10 search for a saddle in the DFT code, with the learned potential PET-MAD choosing the steps, 2 runs (146 atoms): 1,107 to 3,266 s each on 32 vCPUs (AMD EPYC).", "rev-vdW-DF2 single point, with a search for lower electronic states, 6 runs (126 to 146 atoms): 360 to 1,843 s each on 16 vCPUs (AMD EPYC, Intel Xeon).", "optB88-vdW single point, with a search for lower electronic states, 6 runs (126 to 146 atoms): 337 to 926 s each on 16 vCPUs (AMD EPYC).", "rev-vdW-DF2 single point of a molecule in the DFT code, with a search for lower electronic states (6 atoms): 29 s on 8 vCPUs (AMD EPYC).", "optB88-vdW single point of a molecule in the DFT code, with a search for lower electronic states (6 atoms): 25 s on 8 vCPUs (AMD EPYC).", "rev-vdW-DF2 single point, with a search for lower electronic states, 7 runs (146 atoms): 233 to 1,252 s each on 32 vCPUs (AMD EPYC, Intel Xeon).", "optB88-vdW single point, with a search for lower electronic states, 7 runs (146 atoms): 308 to 2,171 s each on 32 vCPUs (AMD EPYC, Intel Xeon)."]}